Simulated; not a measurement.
{"film": "amorphous InGaZnO₄", "defect": "one H in an oxygen vacancy", "method": "Plane-wave PAW DFT in VASP 6.6.1, with the potentials In_d, Ga_d_GW, Zn, O and H, at 450 eV, in a periodic amorphous cell of about 72 metal atoms, made self-consistent at the one k-point (¼, ¼, ¼). Each run begins with a rough one in PBEsol, which in a charged cell gives a BRMIX warning, as it starts from neutral atoms. Every run is a single point at a structure that r²SCAN relaxed in our DFT code, in a cell that a learned potential had quenched. A defect's structure is a minimum from a search about one site. It needn't be the lowest there, nor its charge the stable one. The cell has one defect for about 100 O, and a uniform background cancels any charge. Its O are matched to the perfect film's by the least movement, which also names any vacant site, and a distance from the defect is from the nearest of that site and its H. r²SCAN and LAK are meta-GGAs, and HSE06 is a screened hybrid. A shift is a core electron's binding energy, as XPS sees it, less its element's mean in the perfect cell. An initial-state shift has no hole, and is that of the depth of r²SCAN's 1s level, for the metals too. A shift with the hole comes from the cost in total energy of taking an electron from one atom's O 1s, In 3d, Ga 2p or Zn 2p shell and out of the cell, while the valence electrons relax, without spin, and the atoms and the other core electrons are held. That cost less the 1s level's depth is set against its mean over eight O, or two atoms of that metal, drawn at random from the perfect cell, and the difference is added to the initial-state shift. A defect's cell is aligned with the perfect one on the levels of the half of the atoms that lie furthest from the defect. The atoms described are any hydroxyl's O, the nearest metal to any H on metal and, where electrons are trapped, the nearby metal or pair of metals whose spheres gain most s electrons in r²SCAN. Beside an H, those must also match the metals that hold the electrons in our DFT code. If that leaves no O or no metal, the most changed one is added, which is that within 4 Å whose 1s level the defect moves most, up or down. In, Ga and Zn count as bonded to O within 2.65, 2.35 and 2.5 Å, and to H within 2.45, 2.2 and 2.25, and H to O within 1.3.", "film's_making": "The film is modelled by 8 cubic, periodic and stoichiometric cells of 168 atoms, with no surface and no hydrogen of their own. A learned potential cooled each from a melt, at 10 K/ps from 1,900 to 700 K, at no pressure. r²SCAN relaxed the cells to zero pressure, though a cube keeps a shear stress of about 1 GPa, and aged them: it put a vacancy (neutral, and +2) or a proton at each O, or a hydride beside each metal atom, relaxed, undid that and relaxed again, and kept any form that was over 0.04 eV lower with no O–O or metal–metal bond. A wider search can still find lower ones. A sputtered or ALD film isn't made so, and its structure may differ.", "known_errors": "An initial-state shift can have the wrong sign beside a defect: in our first 450 or so defects, r²SCAN's hole added 0.4 to 1.0 eV at a hydroxyl, and took 0.3 to 1.0 eV from a metal with trapped electrons, 0.2 ± 0.1 from a hydride's metal and 0.1 ± 0.2 from an O beside a vacancy. Beside a charged defect that was alone, with no free carriers, the shifts would be roughly 0.2 eV higher for each positive charge and lower for each negative one, which can be 100% of them, and that isn't added. The few drawn atoms leave the zero of the shifts with a hole unsure by about 0.04 eV, or 8% of a shift of 0.5 eV. In five defects' cells, a cutoff of 600 eV or four k-points moved r²SCAN's shifts by at most 0.01 eV, or 2% of their mean size. Between gases, such shifts were within about 5% of those of PySCF with all electrons, though each metal had only two or three gases. No larger cell was tried, and no second code has repeated a film.", "lab_check": "Against hydroxyls' measured O 1s shifts in eight crystalline hydroxides and oxyhydroxides, r²SCAN's were 14% (0.16 eV) off on average, mostly too small, which passes our bar of 25%. LAK's and HSE06's were 12% off. In amorphous InGaZnO₄, ZnGa₂O₄ and ZnAl₂O₄, seven separations of O 1s from a metal's line, less the same in that metal's own oxide, were 92% (0.23 eV) off in r²SCAN, which misses that bar, though the sources themselves scatter by 0.1 to 0.3 eV. The shifts of metal–metal bonds in GaSe and InSe had the right sign and were 33% too small, but are too few for a test. No shift at a vacancy or a hydride was checked.", "series": "XPS shifts: single H atoms in oxygen vacancies in amorphous InGaZnO₄", "cell": {"name": "cell 1, site 94", "atoms_with_no_defect": "In24 Ga24 Zn24 O96", "side_Å": 12.93, "film's_density_g/cm³": 5.84}, "charge": "−1", "hydrogen_is": "H on metal", "metals_about_the_vacant_site_in_the_perfect_film": "In3", "atoms_within_4_Å_of_the_defect_or_described_below,_by_their_numbers_in_this_cell,_xyz_in_Å": "the vacant site: -0.63 -0.31 0.19; H 167: 0.00 0.00 0.00; O 166: -2.22 -0.20 0.95; In 3: 1.36 -1.26 0.14; In 17: -1.93 -0.86 -1.03; In 13: -0.64 1.48 0.97; O 139: -0.18 -2.34 -1.01; O 153: 2.03 0.14 -1.37; Zn 51: 0.46 1.19 -2.18; O 121: -0.45 2.37 -0.99; O 127: -0.02 0.48 2.78; O 162: 0.65 -2.41 1.85; O 86: -1.02 0.01 -2.83; O 72: 2.69 0.49 1.36; In 2: -0.75 -1.45 3.07; O 126: -3.20 1.00 -1.23; O 101: 0.73 2.84 1.70; Ga 38: -3.56 1.04 1.40; O 76: -1.97 -2.86 2.18; O 94: -2.53 2.60 0.95; Zn 65: -2.38 2.77 -1.09; O 136: -2.80 -2.48 -2.10; In 21: 3.56 1.39 -0.52; In 7: 1.79 1.62 3.05; O 165: 2.79 -2.73 0.40; In 12: 6.18 0.10 -0.01", "about_this_form": ["A wider search in r²SCAN has since found a lower form at this site and charge.", "In r²SCAN this form's highest filled level lies over the conduction edge or within 0.3 eV of it, so in a larger cell the band may take its electrons.", "Its H is bonded as at charge +1, and metals nearby trap the two further electrons. Except in Ga-rich films with no In, such forms nearly always lie over their site's form at +1 in HSE06, even with the Fermi level at the conduction edge."], "atoms": [{"line": "O 1s of atom 139", "is": "the most changed O within 4 Å", "neighbours_(and_how_many_O_each_metal_has)": "Zn at 2.07 Å (4 O), In at 2.20 Å (5 O), In at 2.29 Å (5 O), In at 2.36 Å (5 O)", "from_the_defect_Å": 2.4, "in_the_perfect_film": "Zn at 1.98 Å (5 O), In at 2.04 Å (5 O), In at 2.14 Å (5 O)", "moved_from_there_Å": 0.49, "initial-state_shift_in_r²SCAN_eV": -0.27, "of_which_the_change_from_the_perfect_film_eV": 0.67, "shift_with_the_hole_eV": {"r²SCAN": -0.66, "LAK": -0.66, "HSE06": -0.65}}, {"line": "In 3d of atom 3", "is": "the nearest metal to an H on metal", "neighbours": "O at 2.07, 2.16, 2.18, 2.20 and 2.52 Å; H at 1.86 Å; nearest metal Ga at 3.01 Å", "from_the_defect_Å": 1.86, "in_the_perfect_film": "O at 2.04, 2.09, 2.12, 2.15 and 2.17 Å; nearest metal Ga at 3.03 Å", "moved_from_there_Å": 0.35, "initial-state_shift_in_r²SCAN_eV": 0.09, "of_which_the_change_from_the_perfect_film_eV": 0.62, "shift_with_the_hole_eV": {"r²SCAN": -0.07, "LAK": -0.08, "HSE06": -0.09}}, {"line": "In 3d of atom 12", "is": "a metal with a share of the trapped electrons", "neighbours": "O at 2.08, 2.10 and 2.11 Å; nearest metal In at 2.95 Å", "from_the_defect_Å": 6.15, "in_the_perfect_film": "O at 2.06, 2.11, 2.11, 2.21 and 2.26 Å; nearest metal Ga at 2.91 Å", "moved_from_there_Å": 1.8, "s_electrons_gained_in_r²SCAN": 0.18, "initial-state_shift_in_r²SCAN_eV": 0.06, "of_which_the_change_from_the_perfect_film_eV": -0.09, "shift_with_the_hole_eV": {"r²SCAN": -0.46, "LAK": -0.51, "HSE06": -0.51}}, {"line": "In 3d of atom 21", "is": "a metal with a share of the trapped electrons", "neighbours": "O at 2.13, 2.16, 2.26, 2.34 and 2.47 Å; nearest metal In at 2.96 Å", "from_the_defect_Å": 3.86, "in_the_perfect_film": "O at 2.09, 2.12, 2.13, 2.19 and 2.24 Å; nearest metal Ga at 3.02 Å", "moved_from_there_Å": 0.36, "s_electrons_gained_in_r²SCAN": 0.06, "initial-state_shift_in_r²SCAN_eV": 0.42, "of_which_the_change_from_the_perfect_film_eV": -0.08, "shift_with_the_hole_eV": {"r²SCAN": -0.08, "LAK": -0.1, "HSE06": -0.14}}], "other_atoms_within_4_Å": {"columns": "the atom (and its neighbours), its distance from the defect in Å, its initial-state shift in r²SCAN, and the change in that from the perfect film, in eV", "rows": ["O 166 (In2Ga) 1.77 -0.07 0.13", "In 17 (5 O and 1 H, was 5 O) 1.87 0.67 0.41", "In 13 (5 O and 1 H, was 5 O) 1.88 -0.03 0.12", "O 153 (In2GaZn) 2.45 0.15 -0.20", "Zn 51 (4 O) 2.52 0.21 0.13", "O 121 (InZn3) 2.61 0.12 -0.07", "O 127 (In3Zn) 2.78 0.03 -0.08", "O 162 (In2GaZn) 2.97 -0.24 0.08", "O 86 (InGaZn2) 3.01 0.61 0.23", "O 72 (In3Ga, was In2Ga) 3.05 0.20 0.00", "In 2 (5 O) 3.10 -0.13 0.04", "O 126 (InGaZn) 3.22 -0.02 -0.02", "O 101 (In2Zn) 3.39 -0.64 -0.14", "Ga 38 (4 O) 3.45 -0.06 -0.10", "O 76 (InGaZn) 3.51 -0.36 0.12", "O 94 (InGaZn2) 3.56 0.45 -0.45", "Zn 65 (4 O) 3.77 0.39 -0.09", "O 136 (In2Ga) 3.83 0.28 0.09", "In 7 (5 O) 3.89 0.12 0.05", "O 165 (InGaZn) 3.93 -0.35 0.17"]}, "initial-state_shifts_in_r²SCAN_of_the_cell's_95_O": {"mean_change_from_the_perfect_film_of_the_14_within_4_Å_eV": 0.04, "greatest_eV": {"here": 0.71, "at_the_same_sites_in_the_perfect_film": 0.9}, "number_over_+0.8_eV": {"here": 0, "at_the_same_sites_in_the_perfect_film": 1}}, "rough_addition_to_the_shifts_beside_the_defect_if_it_were_alone,_with_no_background_or_free_carriers,_as_a_point_charge_in_the_film's_calculated_static_permittivity_eV": -0.2, "mean_seconds_for_one_hole_on_16_vCPUs,_with_the_last_two_starting_from_r²SCAN's_orbitals": {"the start in PBEsol": 242, "r²SCAN": 444, "LAK": 485, "HSE06": 2646}, "run_times": ["r²SCAN ground state, with core levels and field gradients, in VASP, 2 runs (168 atoms): 577 to 625 s each on 16 vCPUs (AMD EPYC, Intel Xeon).", "single points with a core hole in r²SCAN, then LAK, then HSE06, in VASP, 4 runs (168 atoms): 3,047 to 4,706 s each on 16 vCPUs (AMD EPYC).", "LAK ground state, with core levels and field gradients, in VASP (168 atoms): 894 s on 16 vCPUs (Intel Xeon).", "HSE06 ground state, with core levels and field gradients, in VASP (168 atoms): 2,903 s on 16 vCPUs (AMD EPYC)."]}